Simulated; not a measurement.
{"formula": "Ni3PoO6", "space_group": "R3", "property": "band gap", "method": {"name": "HSE06, without phonons or spin–orbit coupling, but for the values that name the coupling", "program": "dft", "known_error": "In our tests on 44 magnetic insulators of 3d metals, HSE06 missed the measured gap, mostly an edge of absorption, by 0.7 eV on average, and was usually too wide."}, "notes": ["The least direct gap is taken within one spin.", "HSE06's band edges were sought on its k-mesh, at points where the ground state's bands lie at or near their edges, and where its own levels pointed to a narrower gap. So a place that symmetry doesn't fix is usually taken from those bands, and is only rough.", "HSE06 can hold up moments and open a false gap in a compound that is really a metal, as many with one d electron or a mixed valence are.", "That is with the moments along c, and is only an estimate, since a magnet's band edges may be other states in the two methods.", "Coordinates of k are in the reciprocal axes of the conventional cell.", "The remaining notes are on the crystal's structure and ground state.", "Nearly all the compounds of Po from which the hull is built are copies of like elements' compounds, so a missing competing phase is likelier than usual.", "r²SCAN+U can choose the wrong magnetic order, or give one to a crystal that really has none."], "structure": {"cell": {"a": 5.201, "c": 14.006}, "sites": [["Ni", "3a", 0, 0, 0], ["Ni", "3a", 0, 0, 0.2039], ["Ni", "3a", 0, 0, 0.4985], ["Po", "3a", 0, 0, 0.7001], ["O", "9b", 0.0305, 0.6643, 0.7668], ["O", "9b", 0.0289, 0.3657, 0.267]], "relaxed_in": "r²SCAN+U (U = 2.4 eV on Ni)", "starting_structure": "a guess, made by putting other elements into another crystal's structure, with its cell estimated from like compounds, by learned potentials and a fit to DFT's volumes"}, "values": {"band_gap_eV": 1.28, "gap_type": "indirect", "valence_top_at": "near k = (0, 0, 0.6)", "conduction_bottom_at": "Γ", "least_direct_gap_eV": 1.4, "least_direct_gap_at": "near k = (0, 0, 0.1)", "band_gap_with_spin_orbit_eV": 1.3, "sizes_of_the_largest_moments_within_atomic_spheres_μB": {"Ni": 1.71}}, "ground_state": {"method": "r²SCAN+U", "program": "dft", "energy_above_hull_meV_per_atom": 34, "band_gap_eV": 0.48, "band_gap_with_spin_orbit_eV": 0.5, "magnetic_order": "ferrimagnetic"}, "notes_on_the_results": {"notes": ["At their nearest, the two edges' k-points lie 0.27 Å⁻¹ apart.", "Both edges belong to the majority spin.", "The gap with spin–orbit coupling is HSE06's, plus the 0.02 eV that the coupling adds to the gap in r²SCAN+U on this structure.", "The coupling changes the ground state's gap by at most a third, and on average narrows its direct gaps by under a third of the least one, so the bands are taken not to be inverted by it."]}, "run_times": {"this_property": ["HSE06 single point with band energies (10 atoms, 4×4×4 k-mesh, bands at 3 k-points, spin-polarised): 2.5 min on 16 vCPUs (Intel Xeon)."]}}